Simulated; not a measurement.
{"property": "capture of carriers at a defect's level", "host": "bixbyite In₂O₃", "formula": "In2O3", "space_group": "Ia-3", "defect": "Mg on a site of In next to Si on a site of In", "symbol": "Mg_In–Si_In", "level": "(+2/+1)", "lies_on": "site 1 of In's 2 kinds (6 O at a mean 2.18 Å in the crystal) and site 2 of In's 2 kinds (6 O at a mean 2.19 Å in the crystal)", "series": ["Capture at the levels of Mg_In–Si_In in bixbyite In₂O₃", "Capture at the (+2/+1) level of Mg_In in bixbyite In₂O₃, alone and with a neighbouring defect", "Capture at the (+2/+1) level of Si_In in bixbyite In₂O₃, alone and with a neighbouring defect"], "method": "Every value is calculated by DFT, and not measured, in our plane-wave PAW DFT code. Each is under its method's name: the screened hybrid HSE06; DD-r²SCAN, which is r²SCAN with a share of 1/ε∞ = 0.232 of unscreened exact exchange; the middle-range hybrid HISS; or plain r²SCAN, whose gap is too narrow. The cell has 160 sites, on r²SCAN's lattice, with one mean-value k-point and smooth cutoffs centred on 510 eV (HSE06 and HISS) and 540 eV (DD-r²SCAN and r²SCAN). Each charge's start came from a search of many sites, shapes and spins in r²SCAN and HSE06, on an earlier build. HSE06 relaxed those starts. To find two states that a downhill path joins, one charge's structure is then given the other charge and relaxed. Each method relaxed both states at those spins, and followed each along the line through the minima, with closed shells kept unpolarised. Lower electronic states were searched for at both minima's structures, and not at the other points. The points take a looser SCF tolerance than the default, which moved a test's energy by under 0.2 meV. Where the carrier leaves its orbital on the defect, the difference of the two curves is extended as a straight line. Levels have Kumagai and Oba's correction (Phys. Rev. B 89, 195205), and count from that method's own band edges. The ions beyond the cell are added, as a second vibration that a point charge displaces, to the relaxation energies, Huang–Rhys factors, light, barriers and cross-sections. Cross-sections follow Alkauskas, Yan and Van de Walle (Phys. Rev. B 90, 075202), on each method's anharmonic curves. All take HSE06's electron–phonon coupling with the bands within 26 meV of the edge, uncorrected for the cell's charge, and a point charge's Sommerfeld factor at HSE06's harmonic mean mass. That analysis is by our own code. There is no spin–orbit coupling, dispersion term, vibrational entropy or narrowing of the gap by vibrations.", "lab_check": {"result": "This kind missed most of the marks that were set before it was compared with measurements. Only its levels passed. The figures are HSE06's, mostly for Si, Ge and GaN, and no gate oxide or silicon nitride was checked.", "levels": "Passed in HSE06 and DD-r²SCAN, and missed in the other two. 55 of 57 were found, and missed by 0.13 eV on average (10% of the gap), and by up to 0.67. DD-r²SCAN's missed by 0.13, HISS's by 0.18 and r²SCAN's by 0.28. Differences within a host missed by 0.14 eV, which is 90% of their mean size, though those over 0.2 eV had the right sign in 93% of pairs. The only three in oxides (Ga₂O₃ and ZnO) were all about 0.4 eV too shallow (34 to 71% of their depth). HSE06's gaps of GaN and AlN are 8% too narrow, and the other hybrids' 5 to 16% too wide. Oxides' gaps may be further off.", "relaxation_energies": "Missed. 20 were too large by 0.17 eV on average (53% of the measured mean), as an offset and not a factor, and the other hybrids' were larger still. In GaN about 0.07 eV of that comes from how the measured ones are defined. Changes within a host were good to 28%, and those over 0.1 eV had the right sign in 96% of pairs. Ten phonon energies were 37% too low, largely as they leave out the ions beyond the cell.", "light": "Missed. All 16 energies were too low, by 0.45 eV on average (17%; DD-r²SCAN's missed by 12% and HISS's by 11%) and by up to 1.3 in ZnO, though changes over 0.2 eV within a host all had the right sign. Ten widths in GaN were within 11% on average, but their order was unreliable.", "cross_sections": "Missed badly. 30 of 44 got a value. The 16 that release under three times their relaxation energy were off by a median factor of 10, and by up to 10⁵. The other 14 were off by a median factor of about 6,000, and by up to 10¹⁰ or more, nearly all too low, as were all 7 at attractive centres.", "barriers": "Missed. The cross-sections' own had a value for only 11, which missed by 0.02 eV on average, or as much as their size. Of the 16 classical barriers on the curves, 8 were under 0.1 eV, and the rest were 0.12 to 2.3 eV. So a high barrier or a small cross-section here doesn't show that the real capture is slow."}, "known_error": "A random sample, of 69 levels of 25 defects, was repeated in HSE06 in a cell about twice as large, at one k-point. In gaps over 2 eV the levels moved by 0.3% of the gap on average, the relaxation energies by 1.5% of their mean and the barriers by 5% of theirs. In narrower gaps those were 1.3%, 7% and 27%, the last mostly in a few cases. Cross-sections typically moved under twofold, but at worst by over 10⁵ (in Ge). By the later, fuller set of those repeats, about one in nine distances between the minima, and one in seven Huang–Rhys factors, moved by 10% or more. Searching 26 crossings in all coordinates changed their barriers by about 20% of their mean, and lowered 5 by over 0.1 eV. In a small cell, VASP's HSE06 repeated 172 sums of the two relaxation energies to 0.3% of their mean in the wider gaps, and to 0.5% in the narrower. In one more it ended in another electronic state, and was 55% higher. A barrier that rests on an extended curve is rough. Searching 61 defects again, with three times the random moves, found a lower state at 7 of their 183 stable charges (4%).", "definitions": "Q is the mass-weighted distance along the straight line from the higher charge's minimum (x = 0) to the lower's (x = 1). A charge's relaxation energy is its energy at the other's structure above its own minimum. Its phonon energy is from the cell's curvature along Q about that minimum, and its Huang–Rhys factor counts the phonons in its relaxation. A barrier on the curves is the least classical energy at which the two states meet, with the carrier at its band's edge. Tunnelling or a crossing off the line can make a real activation energy far lower, and a repulsive centre's field adds to it. Marcus's is (released − λ)²/4λ, for the mean relaxation energy λ, where the two are within twofold. A capture is inverted if it releases more than the final charge's relaxation energy. Light's energies are vertical ones, between the level and that band's edge. They're given where they lie in the gap and both charges keep the carrier on the defect, and don't show that it glows. A width is at half height, for a Gaussian. It takes one vibration along the line for all those in the cell, and so is narrower than they would give wherever soft and stiff ones both take part. A cross-section is for direct capture by many phonons alone, into one final structure, and is the coefficient over √(3kT/m), with the density-of-states mass. It leaves out capture through excited or hydrogen-like states, other vibrations, Auger capture and light, so a real one can be far larger. The carrier is taken to be in its band, though many oxides trap holes by themselves. A host's atom between the sites, with an empty site beside it, has sometimes just swung aside by about 1 Å, with its bonds whole. A small v is a vacancy.", "notes_with_values_in_HSE06_unless_they_name_another_method": ["In this host HSE06 traps a hole with no defect, about 0.12 eV from its band's edge. So a defect binds one only by as much as its level is deeper than that.", "Some of these results are doubtful; see the notes after them."], "band_gap_eV": {"HSE06": 2.6, "DD-r²SCAN": 3.52, "HISS": 3.55, "r²SCAN": 1.67}, "level_above_valence_band_eV": {"HSE06": 0.52, "DD-r²SCAN": 1.04, "HISS": 1.0, "r²SCAN": -0.12}, "distance_between_the_minima_u½Å": {"HSE06": 4.14, "DD-r²SCAN": 3.9, "HISS": 3.55, "r²SCAN": 3.48}, "longest_move_of_an_atom_Å": {"HSE06": 0.39, "DD-r²SCAN": 0.33, "HISS": 0.24, "r²SCAN": 0.32}, "part_of_each_relaxation_energy_from_ions_beyond_the_cell_eV": 0.22, "states": [{"charge": 2, "net_spin_μB": 2, "structure_in_HSE06": "One Si lies 0.43 Å from a 6-fold site of In, with 4 O at 1.65 to 1.67 Å. One Mg lies on a 6-fold site of In, with 5 O at 2.01 to 2.14 Å. Those two atoms are 3.95 Å apart. Of the host's other atoms, these have drawn apart: In–O from 2.14 to 2.90 Å.", "relaxation_is_a_rough_one_from_an_extended_curve_in": "HSE06 and r²SCAN", "relaxation_energy_eV": {"HSE06": 1.08, "DD-r²SCAN": 1.11, "HISS": 1.24, "r²SCAN": 0.64}, "phonon_energy_meV": {"HSE06": 23, "DD-r²SCAN": 23, "HISS": 26, "r²SCAN": 21}, "Huang_Rhys_factor": {"HSE06": 41.0, "DD-r²SCAN": 42.0, "HISS": 42.0, "r²SCAN": 24.0}}, {"charge": 1, "net_spin_μB": 1, "structure_in_HSE06": "One Si lies 0.34 Å from a 6-fold site of In, with 4 O at 1.66 to 1.69 Å. One Mg lies on a 6-fold site of In, with 6 O at 2.06 to 2.61 Å. Those two atoms are 3.70 Å apart.", "relaxation_energy_eV": {"HSE06": 1.25, "DD-r²SCAN": 1.36, "HISS": 1.33, "r²SCAN": 0.85}, "phonon_energy_meV": {"HSE06": 26, "DD-r²SCAN": 26, "HISS": 28, "r²SCAN": 25}, "Huang_Rhys_factor": {"HSE06": 44.0, "DD-r²SCAN": 46.0, "HISS": 43.0, "r²SCAN": 28.0}}], "electron_capture": {"reaction": "Mg_In–Si_In(+2) + e⁻ → Mg_In–Si_In(+1)", "centre": "attractive", "energy_released_eV": {"HSE06": 2.09, "DD-r²SCAN": 2.47, "HISS": 2.55, "r²SCAN": 1.79}, "barrier_rests_on_an_extended_curve_in": "HSE06, DD-r²SCAN and HISS", "Marcus's_barrier_eV": {"HSE06": 0.18, "DD-r²SCAN": 0.31, "HISS": 0.31, "r²SCAN": 0.36}, "emitted_light_eV": {"HSE06": 0.83, "DD-r²SCAN": 1.11, "HISS": 1.21, "r²SCAN": 0.94}, "its_width_at_0_K_eV": {"DD-r²SCAN": 0.49, "HISS": 0.5, "r²SCAN": 0.36}, "doubts_on_the_cross_section": "The coupling was taken at a minimum beyond the stretch over which the curves follow one orbital, so it may be another orbital's. An attractive centre often captures much faster through its hydrogen-like states.", "direct_multiphonon_cross_section_at_300_K_cm²": {"HSE06": 1.6e-15, "DD-r²SCAN": 1e-16, "r²SCAN": 2.4e-18}, "its_range_among_the_hybrids_in_decades": 1.2, "in_HSE06": {"coupling_eV_per_u½Å": 0.055, "coupling_taken_at": "Mg_In–Si_In(+2)", "Sommerfeld_factor_at_300_K": 14.0, "coefficient_at_300_K_cm³_per_s": 3.9e-08, "cross_section_cm²": {"150 K": 6.6e-16, "450 K": 2.5e-15}, "its_activation_energy_near_300_K_eV": 0.04}}, "hole_capture": {"reaction": "Mg_In–Si_In(+1) + h⁺ → Mg_In–Si_In(+2)", "centre": "repulsive", "energy_released_eV": {"HSE06": 0.52, "DD-r²SCAN": 1.04, "HISS": 1.0, "r²SCAN": -0.12}, "barrier_rests_on_an_extended_curve_in": "r²SCAN", "barrier_on_the_curves_eV": {"HSE06": 0.09, "DD-r²SCAN": 0.0, "HISS": 0.01}, "Marcus's_barrier_eV": {"HSE06": 0.09, "DD-r²SCAN": 0.01, "HISS": 0.02, "r²SCAN": 0.25}, "absorbed_light_that_frees_the_carrier_eV": {"HSE06": 1.77, "DD-r²SCAN": 2.41, "HISS": 2.33, "r²SCAN": 0.73}, "no_cross_section": "No usable electron–phonon coupling was obtained."}, "agreement_between_methods": {"the_level_lies": {"in the gap's lower half": "HSE06, DD-r²SCAN and HISS", "outside the gap": "r²SCAN"}, "the_lower_barrier_on_the_curves_is": {"neither, within 0.05 eV or both too high": "HSE06", "the hole's": "DD-r²SCAN, HISS and r²SCAN"}, "the_electron's_capture_is": {"inverted": "HSE06, DD-r²SCAN, HISS and r²SCAN"}, "the_hole's_capture_is": {"not inverted": "HSE06, DD-r²SCAN, HISS and r²SCAN"}, "range_of_λ_among_the_hybrids_as_percent_of_its_mean": 10}, "atoms_in_HSE06": {"orbital_that_takes_the_carrier": "By Löwdin's projections at x = 0.5 and one k-point, which can make like atoms differ, it has 56% on O10 (mostly p) and 27% on O1 (mostly p), and 3% on the half of the atoms that is furthest from the defect.", "bonds_and_near_distances_that_change_most_Å_from_+2_to_+1": ["In5–O1 2.904 → 2.411", "O1–O10 2.27 → 2.72", "In3–O4 2.374 → 2.600", "In2–O4 2.476 → 2.626", "In2–O10 2.203 → 2.074", "In4–O3 2.462 → 2.338", "In1–O10 2.218 → 2.095"], "columns": "atom | place at x = 0, in Å from the defect's middle | move to x = 1, in Å | moments at x = 0 and 1, in μB | Bader charges likewise", "nearest_atoms": ["Si1 | -1.38 0.00 -1.42 | 0.04 -0.13 0.21 | 0.01 0.00 | 3.28 3.27", "Mg1 | 1.38 0.00 1.42 | -0.08 -0.04 -0.02 | 0.01 0.01 | 1.76 1.76", "O1 | -0.46 -0.99 -0.47 | -0.09 -0.12 0.36 | 0.41 0.03 | -1.31 -1.56", "O2 | -2.43 -0.90 -2.33 | 0.02 -0.07 0.14 | 0.00 0.00 | -1.53 -1.53", "O3 | -2.32 0.85 -0.33 | -0.05 -0.06 0.12 | 0.02 0.00 | -1.52 -1.51", "O4 | -0.52 1.03 -2.42 | 0.02 -0.08 0.25 | 0.01 0.06 | -1.53 -1.52", "O5 | 2.65 1.27 2.31 | -0.03 -0.01 -0.03 | 0.01 0.01 | -1.38 -1.37", "O6 | 2.13 -1.49 2.65 | 0.00 0.01 0.00 | 0.00 0.00 | -1.38 -1.38", "O7 | 2.46 -1.04 -0.06 | -0.02 0.01 -0.02 | 0.00 0.00 | -1.36 -1.37", "O8 | 0.48 1.48 0.16 | -0.03 0.02 0.04 | 0.82 0.81 | -0.82 -0.83", "O9 | -0.13 0.84 2.69 | -0.02 0.00 0.03 | 0.00 0.00 | -1.36 -1.36", "O10 | 0.27 -1.67 -2.51 | 0.04 -0.02 -0.12 | 0.57 0.00 | -0.96 -1.30", "In1 | -1.39 -2.31 -3.83 | 0.08 0.00 0.03 | 0.01 0.00 | 1.99 1.98", "In2 | 1.20 -0.12 -3.77 | 0.03 -0.09 0.01 | 0.01 0.00 | 1.97 1.96", "In3 | -1.40 2.79 -3.75 | 0.00 0.02 0.00 | 0.00 0.00 | 1.97 1.95", "In4 | -3.87 -0.13 1.31 | -0.01 0.01 0.01 | 0.00 0.00 | 1.98 1.98", "In5 | -1.42 -3.06 1.33 | 0.04 0.14 -0.08 | 0.00 0.00 | 1.94 1.97", "O11 | 2.18 -3.75 -2.43 | 0.01 -0.03 0.00 | 0.01 0.00 | -1.31 -1.31"]}, "curves_in_HSE06": {"columns": "x | Q in u½Å | the cell's energy in eV above its own minimum, of Mg_In–Si_In(+2) | of Mg_In–Si_In(+1). Brackets mark a point that the curve leaves out, as one charge's electrons are changing their state there or before it, and a dash one that wasn't obtained.", "points": ["-1.35 | -5.58 | 2.621 | –", "-1.03 | -4.27 | 1.430 | (2.933)", "-0.71 | -2.95 | 0.629 | (1.998)", "-0.38 | -1.58 | 0.166 | (1.405)", "0.00 | 0.00 | 0.000 | (1.031)", "0.25 | 1.04 | 0.062 | 0.667", "0.50 | 2.07 | 0.235 | 0.309", "0.75 | 3.11 | 0.493 | 0.080", "1.00 | 4.14 | (0.764) | 0.000", "1.33 | 5.53 | (0.952) | 0.160", "1.64 | 6.79 | – | 0.636", "1.91 | 7.94 | – | 1.450", "2.17 | 9.00 | – | 2.664"]}, "host_crystal": {"primitive_cell_Å": ["5.0785 5.0785 5.0785", "5.0785 -5.0785 -5.0785", "-5.0785 5.0785 -5.0785"], "supercell_matrix": [[-1, 1, 0], [-1, -1, -2], [-1, -2, -1]], "nearest_image_Å": 14.4, "means_over_directions_in_r²SCAN": {"optical_permittivity": 4.31, "static_permittivity": 10.5, "mean_longitudinal_optical_phonon_meV": 70}, "masses_of_one_band_and_valley_in_HSE06": {"electron": {"density_of_states": 0.22, "harmonic_mean": 0.22}, "hole": {"density_of_states": 5.0, "harmonic_mean": 4.4}}}, "notes_on_the_results": {"notes_with_values_in_HSE06_unless_they_name_another_method": ["The search for starts, in HSE06 or r²SCAN, met a state well under its own lowest Mg_In–Si_In(+2), at this charge or another, in which the host had rearranged further or another defect had formed. That state wasn't taken as a start.", "The search for starts, in HSE06 or r²SCAN, met a state well under its own lowest Mg_In–Si_In(+1), at this charge or another, in which the host had rearranged further or another defect had formed. That state wasn't taken as a start.", "When the lowest Mg_In–Si_In(+2) was given an electron, it relaxed to a state 0.22 eV above the lowest Mg_In–Si_In(+1).", "In HSE06 the carrier changes its orbital on the defect between the minima. The curves keep to one orbital, so barriers beyond that change are less sure.", "In HISS an atom ended over 0.25 Å from its start, so the values are for another structure than HSE06's.", "In r²SCAN the level lies outside the gap, so one of the two charges would give up its carrier to a band.", "In r²SCAN the carrier moves to other atoms on the way to the conduction band, and the curves follow it. Its first orbital might give a lower barrier.", "With no defect, this host traps two holes in HSE06 as an O–O bond, and this level is little deeper than that, if at all. "]}, "run_times": ["HSE06 relaxation and search for lower electronic states in our DFT code, 4 runs (160 atoms): 36 to 55 s each on one H100.", "HSE06 in our DFT code: both charges' relaxations, the points of both curves, and the searches for lower electronic states (160 atoms): 294 s on one H100.", "HSE06 relaxation of the perfect supercell, and band edges in the primitive cell, in our DFT code (160 atoms): 18 s on one H200.", "HSE06 electron–phonon couplings with the band edges in our DFT code (160 atoms): 325 s on one H100.", "DD-r²SCAN in our DFT code: both charges' relaxations, the points of both curves, and the searches for lower electronic states (160 atoms): 396 s on one H100.", "DD-r²SCAN relaxation of the perfect supercell, and band edges in the primitive cell, in our DFT code (160 atoms): 17 s on one H100.", "HISS in our DFT code: both charges' relaxations, the points of both curves, and the searches for lower electronic states (160 atoms): 370 s on one H100.", "HISS relaxation of the perfect supercell, and band edges in the primitive cell, in our DFT code (160 atoms): 38 s on one H200.", "r²SCAN in our DFT code: both charges' relaxations, the points of both curves, and the searches for lower electronic states (160 atoms): 1,621 s on 32 vCPUs (AMD EPYC 9755).", "r²SCAN relaxation of the perfect supercell, and band edges in the primitive cell, in our DFT code (160 atoms): 28 s on 32 vCPUs (AMD EPYC)."]}